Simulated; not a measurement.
{"formula": "Pt13Zn3", "space_group": "Amm2", "property": "electric field gradients and quadrupole couplings", "method": {"name": "r²SCAN", "program": "dft", "known_error": "These runs use's own PAW data, which differ from the ground state's."}, "notes": ["The gradients are for atoms at rest. Vzz is the tensor's principal value of largest size. A coupling is the size of eQVzz/h, for the isotope's tabulated quadrupole moment Q (Stone, IAEA, INDC(NDS)-0833, 2021). A site's number counts its element's sites in the structure's order.", "Spin–orbit coupling is left out, which can move the gradients at and beside Pt. In our tests it moved some heavy elements' by next to nothing, and Bi's in Bi₂Se₃ by over half."], "caution": "Some of these results are doubtful; see the notes after them.", "structure": {"cell": {"a": 7.874, "b": 7.76, "c": 7.829}, "sites": [["Pt", "2a", 0, 0, 0], ["Pt", "2a", 0, 0, 0.4976], ["Pt", "2b", 0.5, 0, 0.5004], ["Pt", "4c", 0.2557, 0, 0.7514], ["Pt", "4d", 0, 0.2507, 0.7496], ["Pt", "4e", 0.5, 0.2349, 0.2435], ["Pt", "8f", 0.2535, 0.2471, 0.0006], ["Zn", "2b", 0.5, 0, 0.9868], ["Zn", "4c", 0.2437, 0, 0.2539]], "relaxed_in": "r²SCAN", "starting_structure": "a calculated one from the Alexandria database"}, "values": {"sites": {"Pt1": {"Vzz_1e21_V_per_m2": 3.01, "asymmetry": 0.05, "Vzz_axis": "along c"}, "Pt2": {"Vzz_1e21_V_per_m2": -1.77, "asymmetry": 0.76, "Vzz_axis": "along a"}, "Pt3": {"Vzz_1e21_V_per_m2": 4.25, "asymmetry": 0.84, "Vzz_axis": "along a"}, "Pt4": {"Vzz_1e21_V_per_m2": 2.35, "asymmetry": 0.37, "Vzz_axis": "along a"}, "Pt5": {"Vzz_1e21_V_per_m2": -2.75, "asymmetry": 0.02, "Vzz_axis": "towards a neighbouring Pt"}, "Pt6": {"Vzz_1e21_V_per_m2": 4.56, "asymmetry": 0.11, "Vzz_axis": "towards a neighbouring Zn"}, "Pt7": {"Vzz_1e21_V_per_m2": 5.33, "asymmetry": 0.2, "Vzz_axis": "towards a neighbouring Zn"}, "Zn1": {"Vzz_1e21_V_per_m2": 1.34, "asymmetry": 0.29, "isotope": "67Zn", "quadrupole_coupling_size_MHz": 3.95, "highest_NQR_line_MHz": 1.17}, "Zn2": {"Vzz_1e21_V_per_m2": 1.41, "asymmetry": 0.21, "isotope": "67Zn", "quadrupole_coupling_size_MHz": 4.17, "highest_NQR_line_MHz": 1.24}}}, "ground_state": {"method": "r²SCAN", "program": "dft", "energy_above_hull_meV_per_atom": 31, "magnetic_order": "none"}, "notes_on_the_results": {"notes": ["At Pt2, a coarser mesh of k-points changes the gradient by 11%.", "At Pt4, a coarser mesh of k-points changes the gradient by 14%.", "At Pt5, a coarser mesh of k-points changes the gradient by 8%.", "At Pt7, a coarser mesh of k-points changes the gradient by 7%.", "By Löwdin's projections in the DFT code, Pt3's d orbitals hold 8.99 electrons, and dxy + dx²−y² − (dxz + dyz)/2 − dz² is −0.02, with z along the axis of Vzz; Pt6's d orbitals hold 9.10 electrons, and dxy + dx²−y² − (dxz + dyz)/2 − dz² is −0.13, with z along the axis of Vzz; Pt7's d orbitals hold 9.06 electrons, and dxy + dx²−y² − (dxz + dyz)/2 − dz² is −0.08, with z along the axis of Vzz. These counts move charge from anions to cations, so they compare only between sites with like neighbours, and to about 0.03 electron. A positive imbalance makes Vzz more positive, but uneven p orbitals, which aren't counted, often outweigh it.", "The gradient at Pt1, Pt2, Pt3, Pt4, Pt5, Pt6 and Pt7 is what is left of large parts that cancel.", "At Zn1 and Zn2, a coarser mesh of k-points may change the gradient by up to a quarter, or by 0.04 × 10²¹ V/m² where it is small.", "We haven't compared a gradient at Pt1, Pt2, Pt3, Pt4, Pt5, Pt6 and Pt7 with measurement, so the known error doesn't cover it.", "Where the asymmetry is near 1, Vzz's sign and axis say little."]}, "run_times": {"this_property": ["r²SCAN single point with electric field gradients (16 atoms, 768 k-points): 2.2 min on 4 vCPUs (Intel Xeon).", "r²SCAN single point with electric field gradients on a coarser k-mesh as a check (16 atoms, 392 k-points): 1.8 min on 4 vCPUs (Intel Xeon).", "r²SCAN single point (16 atoms, 392 k-points): 31 s on 16 vCPUs (AMD EPYC).", "Together these used 24 vCPU-minutes."]}}